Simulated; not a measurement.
{"formula": "CsRbCo2Cl6", "space_group": "C2/c", "property": "magnetic ordering temperature, exchange couplings and magnons", "method": {"name": "r²SCAN+U+rVV10 (U = 2.3 eV on Co) fit to collinear orders' energies, with a classical Monte Carlo", "program": "The DFT code and UppASD 6.0.2", "known_error": "On oxides and fluorides with a U it was mostly too low, and came within a quarter of the measured ordering temperature for 7 of 9 in our first test but only 1 of 11 in a second, where it gave 0.1 to 2 times the measured one, and it was far too high for a ferromagnetic iodide."}, "notes": ["These values belong to the calculated collinear order, which may well not be the real one, and another order would have others.", "The couplings are from the energies of collinear orders, with the relaxed crystal held. 12 runs were made, in cells of up to 40 atoms. The k-meshes have 12 to 18 points.", "The Curie–Weiss temperature is much rougher than an ordering temperature, and can have the wrong sign where couplings compete.", "A coupling's neighbours are the number of such pairs that an atom of its first site has, on average.", "With the same couplings, quantum spins S would have mean-field and Curie–Weiss temperatures (S + 1)/S times as large as these classical ones.", "With a U the couplings and magnons may still be too strong. Classical spins order too low, which can hide that in the temperature.", "The remaining notes are on the crystal's structure and ground state.", "In our tests on five chlorides and bromides, the gap in r²SCAN with a U was up to 1.5 eV too narrow.", "r²SCAN+U+rVV10 can choose the wrong magnetic order, or give one to a crystal that really has none."], "values": {"neel_temperature_K": null, "mean_field_temperature_K": null, "curie_weiss_temperature_K": -37, "model_keeps_the_order": true, "magnon_bandwidth_meV": null, "mean_spins_with_what_they_induce_μB": {"Co": 3.0}, "chief_couplings": [{"pair": "Co–Co", "distance_Å": 3.1, "neighbours": 1, "spins": "opposed", "J_meV": -9.5}, {"pair": "Co–Co", "distance_Å": 6.52, "neighbours": 1, "spins": "opposed", "J_meV": -0.09}]}, "structure": {"cell": {"a": 13.811, "b": 11.367, "c": 9.113, "beta": 111.36}, "sites": [["Cs", "4e", 0, 0.1042, 0.25], ["Rb", "4e", 0, 0.6081, 0.25], ["Co", "8f", 0.248, 0.3164, 0.1477], ["Cl", "8f", 0.094, 0.3726, 0.1491], ["Cl", "8f", 0.1042, 0.1552, 0.6479], ["Cl", "8f", 0.2322, 0.1157, 0.0823]], "relaxed_in": "r²SCAN+U+rVV10 (U = 2.3 eV on Co)", "starting_structure": "a calculated one from the Alexandria database"}, "ground_state": {"method": "r²SCAN+U+rVV10", "program": "dft", "energy_above_hull_meV_per_atom": 75, "magnetic_order": "antiferromagnetic"}, "notes_on_the_results": {"notes": ["They are fitted to E = −Σ J e·e over pairs of unit vectors, so a positive J favours parallel spins. There are 6 couplings, out to 6.9 Å, which take in those of longer bonds. Of the couplings, 4 are too small to tell from none, and taken as none. The fit misses the energies by 0.04 meV per spin, where those energies span 9.7 meV per spin.", "All of one atom's couplings add up to: Co +9.61 meV. In such a sum each counts as positive where it favours this order. In the model, parallel spins lie 9.6 meV per spin above this order, with the structure held.", "In the model this order is stable against every small turn, so no spiral, canting or other order lies lower.", "In a classical Monte Carlo (UppASD) it is disordered even at a twenty-fifth of the 37 K of mean field, so no ordering temperature or magnons are given. Its couplings of over a twentieth of the strongest join the spins only into small groups."]}, "run_times": {"this_property": ["r²SCAN+U+rVV10 single point, 12 runs (spin-polarised): from 14 s (20 atoms, 18 k-points) to 41 s (40 atoms, 12 k-points) on 16 vCPUs (Intel Xeon), summing to 4.4 min.", "UppASD, classical Heisenberg Monte Carlo temperature scan with the model's ground state and spin waves (4 spins and 4 couplings per cell, supercells of some thousands of spins): 5 s on 16 vCPUs (Intel Xeon).", "Together these used 71 vCPU-minutes."]}}